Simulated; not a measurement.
{"formula": "BaGe", "space_group": "I4_1/amd", "property": "electric field gradients and quadrupole couplings", "method": {"name": "r²SCAN", "program": "dft", "known_error": "In our tests on 74 crystals, 83 quadrupole couplings of various elements lay typically 10% from the measured ones, and within 25% four times in five, though small ones can be far off."}, "notes": ["The gradients are for atoms at rest. Vzz is the tensor's principal value of largest size. A coupling is the size of eQVzz/h, for the isotope's tabulated quadrupole moment Q (Stone, IAEA, INDC(NDS)-0833, 2021)."], "caution": "Some of these results are doubtful; see the notes after them.", "structure": {"origin_choice": 2, "cell": {"a": 4.703, "c": 24.327}, "sites": [["Ba", "8e", 0, 0.25, 0.0683], ["Ge", "8e", 0, 0.25, 0.2192]], "relaxed_in": "r²SCAN", "starting_structure": "a calculated one from the Alexandria database"}, "values": {"sites": {"Ba": {"Vzz_1e21_V_per_m2": -3.94, "asymmetry": 0.5, "Vzz_axis": "at right angles to c", "isotope": "137Ba", "quadrupole_coupling_size_MHz": 22.5, "highest_NQR_line_MHz": 11.7}, "Ge": {"Vzz_1e21_V_per_m2": -14.0, "asymmetry": 0.93, "isotope": "73Ge", "quadrupole_coupling_size_MHz": 66.2, "highest_NQR_line_MHz": 10.2}}}, "ground_state": {"method": "r²SCAN", "program": "dft", "energy_above_hull_meV_per_atom": 52, "magnetic_order": "none"}, "notes_on_the_results": {"notes": ["At Ge, a coarser mesh of k-points may change the gradient by up to a quarter, or by 0.04 × 10²¹ V/m² where it is small.", "Where the asymmetry is near 1, Vzz's sign and axis say little.", "The remaining notes are on the crystal's structure and ground state.", "The crystal lies 52 meV per atom above another structure of this formula, a measured one (COD 2311050) in space group Cmcm."]}, "run_times": {"this_property": ["r²SCAN single point with electric field gradients (8 atoms, 1,600 k-points): 11 s on 16 vCPUs (AMD EPYC).", "r²SCAN single point with electric field gradients (8 atoms, 800 k-points): 37 s on 4 vCPUs (Intel Xeon).", "Together these used 5.4 vCPU-minutes."]}}